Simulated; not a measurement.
{"formula": "Cr3CoP4", "space_group": "Pm", "property": "magnetic ground state among collinear orders", "method": {"name": "r²SCAN", "program": "dft", "known_error": "On metals of V to Ni other than oxides and halides in our tests, it told rightly whether a magnet has a net moment or is an antiferromagnet in 82 of 96, made strong magnets' net moments 14% too large on average, and gave moments to 13 of 22 that have no magnetic order. Its competing phases and elements may have used any of our builds. Put on one zero, their energies agreed within 0.13 meV per atom in nine of ten, but about one magnetic run in fifty ended in another state."}, "notes": ["The moments are spins alone, and a site's is that within a sphere whose radius is about 0.4 of its atom's shortest bond.", "A label such as Cr1 counts that element's sites, in the structure's order.", "The polarisation is averaged over about 0.1 eV.", "Moments that are too large can reverse the polarisation's sign, as they do in iron.", "r²SCAN puts the magnetic metals Cr, Fe and Co too low in energy beside many of their compounds, so one that has been made can seem unstable, most of all where that element is among its competing phases.", "In our tests r²SCAN made most magnetic metals' net moments too large, a few by over half. A weak moment can be several times too large, and even a large one may not be real."], "caution": "Some of these results are doubtful; see the notes after them.", "values": {"magnetic_order": "ferrimagnetic", "kind_of_order_is_decided_in_this_method": false, "net_moment_μB_per_formula_unit": 3.1, "magnetisation_T": 0.34, "site_moments_μB": {"Cr1": -1.96, "Cr2": 2.17, "Cr3": 2.32, "Co": 0.58, "P1": -0.09, "P2": -0.07, "P3": -0.05, "P4": -0.08}, "spin_polarisation_at_fermi_level_percent": 76, "list_of_orders": [{"order": "the ground state's order (spins opposed in all of the Cr1–Cr2 pairs at 2.66 Å and all of the Cr1–Cr3 pairs at 2.94 Å)", "energy_meV_per_magnetic_atom": -52}, {"order": "spins opposed in half of the Cr1–Cr2 pairs at 2.66 Å and all of the Cr1–Cr3 pairs at 2.94 Å", "energy_meV_per_magnetic_atom": -12.3}, {"order": "parallel spins", "energy_meV_per_magnetic_atom": 0}]}, "structure": {"cell": {"a": 5.224, "b": 3.419, "c": 5.882, "beta": 90.32}, "sites": [["Cr", "1a", 0, 0, 0], ["Cr", "1a", 0.4988, 0, 0.9168], ["Cr", "1b", 0.0169, 0.5, 0.4073], ["Co", "1b", 0.5148, 0.5, 0.4956], ["P", "1a", 0.3215, 0, 0.2916], ["P", "1a", 0.7976, 0, 0.6227], ["P", "1b", 0.2005, 0.5, 0.7791], ["P", "1b", 0.6999, 0.5, 0.1328]], "relaxed_in": "r²SCAN", "starting_structure": "a calculated one from the Open Quantum Materials Database"}, "ground_state": {"method": "r²SCAN", "program": "dft", "energy_above_hull_meV_per_atom": 54}, "notes_on_the_results": {"notes": ["By their coarse meshes of k-points, the list's energies can be several meV off.", "The magnetic order is undecided, since the lowest states are too close to rank with confidence. One of them has opposed spins and no net moment, and the values are for another. Spins are opposed in all of the Cr1–Cr2 pairs at 2.66 Å and in none of the Co–Cr3 pairs at 2.68 Å.", "This is the lowest state found from 41 collinear starts. The list's distances and energies, per Cr or Co atom, are from rougher runs with fewer k-points, on one structure close to the final one. With the two compared states relaxed and with the full k-points, this state lies 21 meV per Cr or Co atom below parallel spins. The list leaves out further states, from +15.4 up."]}}